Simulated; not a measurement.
{"formula": "LaRhF6", "space_group": "Fm-3m", "property": "Bader charges", "method": {"name": "r²SCAN, with Bader's analysis of the density", "program": "our DFT code", "known_error": "In our tests on over 100 crystals, our DFT code's and VASP's mean charges of an element differed by 0.01 e in the median, and by about 0.3 e at most, in perchlorates, where our DFT code's match a calculation with all the electrons."}, "notes": ["A Bader charge is not an oxidation state: in a salt it's usually smaller, and in an alloy it also counts how the atoms share the space.", "Our own script averages the atoms' charges, and gives any maximum of the density on a bond between two like atoms of a non-metal or metalloid to those atoms.", "The remaining notes are on the crystal's structure and ground state.", "In our tests on compounds of Rh, Ir, Pd, Pt or Au with oxygen or a halogen, the gap in r²SCAN was typically 30 to 50% narrower than HSE06's, which may itself be too wide."], "structure": {"cell": {"a": 8.586}, "sites": [["La", "4a", 0, 0, 0], ["Rh", "4b", 0.5, 0.5, 0.5], ["F", "24e", 0.2702, 0, 0]], "relaxed_in": "r²SCAN", "starting_structure": "a calculated one from the Alexandria database"}, "values": {"mean_charges_e": {"La": 2.41, "Rh": 1.75, "F": -0.69}, "mean_basin_volumes_Å3": {"La": 19.6, "Rh": 12.0, "F": 16.6}}, "ground_state": {"method": "r²SCAN", "program": "our DFT code", "energy_above_hull_meV_per_atom": 105, "magnetic_order": "none"}, "notes_on_the_results": {"notes": ["The basins leave out 17% of the cell, where the density is under 0.001 electrons per bohr³."]}, "run_times": {"this_property": ["Our DFT code, r²SCAN single point with Bader charges (8 atoms, 6×6×6 k-mesh): 6 s on 4 vCPUs (AMD EPYC)."]}}